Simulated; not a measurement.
{"formula": "C24H30Cl2N6Pd", "space_group": "P-1", "property": "Bader charges", "method": {"name": "r²SCAN+rVV10, with Bader's analysis of the density", "program": "our DFT code", "known_error": "In our tests on over 100 crystals, our DFT code's and VASP's mean charges of an element differed by 0.01 e in the median, and by about 0.3 e at most, in perchlorates, where our DFT code's match a calculation with all the electrons."}, "notes": ["Sites are numbered by element in the order of the structure's list, and are given only where an element's atoms differ by 0.05 e or more.", "A Bader charge is not an oxidation state: in a salt it's usually smaller, and in an alloy it also counts how the atoms share the space.", "Our own script averages the atoms' charges, and gives any maximum of the density on a bond between two like atoms of a non-metal or metalloid to those atoms.", "The remaining notes are on the crystal's structure and ground state.", "In a crystal of molecules, the gap in r²SCAN+rVV10 was typically 35 to 45% narrower than by G₀W₀ in our tests."], "caution": "The crystal's structure or ground state is in some doubt; see the notes after the results.", "values": {"mean_charges_e": {"N": -1.32, "H": 0.06, "Pd": 0.58, "C": 0.28, "Cl": -0.58}, "charges_of_unlike_sites_e": {"H1": 0.02, "H2": 0.04, "H3": 0.06, "H4": 0.03, "H5": 0.07, "H6": 0.02, "H7": 0.03, "H8": 0.01, "H9": 0.06, "H10": 0.08, "H11": 0.15, "H12": 0.09, "H13": 0.06, "H14": 0.07, "H15": 0.12, "C1": 0.36, "C2": -0.03, "C3": -0.02, "C4": 0.92, "C5": 0.55, "C6": -0.02, "C7": 0.38, "C8": -0.05, "C9": 0.36, "C10": -0.02, "C11": 0.54, "C12": 0.37}, "mean_basin_volumes_Å3": {"N": 13.0, "H": 6.6, "Pd": 18.4, "C": 9.7, "Cl": 30.2}}, "structure": {"cell": {"a": 7.148, "b": 8.291, "c": 10.645, "alpha": 81.33, "beta": 76.77, "gamma": 88.98}, "sites": [["N", "2i", 0.2251, 0.7247, 0.1105], ["N", "2i", 0.373, 0.268, 0.5253], ["N", "2i", 0.4028, 0.8568, 0.9365], ["H", "2i", 0.0411, 0.5287, 0.8674], ["H", "2i", -0.0284, 0.5397, 0.4042], ["H", "2i", 0.0086, 0.2154, 0.7545], ["H", "2i", 0.1187, 0.3332, 0.9288], ["H", "2i", 0.1625, 0.0881, 0.5959], ["H", "2i", 0.1562, 0.4443, 0.3025], ["H", "2i", 0.2276, 0.4272, 0.7685], ["H", "2i", 0.2094, 0.619, 0.3677], ["H", "2i", 0.2383, 0.9498, 0.4011], ["H", "2i", 0.3057, 0.6983, 0.7639], ["H", "2i", 0.3372, 0.2778, 0.0655], ["H", "2i", 0.3541, 0.0549, 0.8065], ["H", "2i", 0.405, 0.5681, 0.5653], ["H", "2i", 0.4056, 0.9612, 0.1742], ["H", "2i", 0.4336, 0.5481, 0.1585], ["Pd", "1a", 0, 0, 0], ["C", "2i", 0.0524, 0.6718, 0.2138], ["C", "2i", 0.0925, 0.4101, 0.8421], ["C", "2i", 0.103, 0.5623, 0.3281], ["C", "2i", 0.2242, 0.8519, 0.0147], ["C", "2i", 0.2786, 0.1351, 0.5137], ["C", "2i", 0.3223, 0.0559, 0.4049], ["C", "2i", 0.402, 0.6511, 0.0926], ["C", "2i", 0.4268, 0.7473, 0.6872], ["C", "2i", 0.4707, 0.9702, 0.8165], ["C", "2i", 0.4735, 0.1151, 0.3014], ["C", "2i", 0.4818, 0.676, 0.5748], ["C", "2i", 0.4855, 0.2655, 0.0171], ["Cl", "2i", 0.0306, 0.1093, 0.1835]], "relaxed_in": "r²SCAN+rVV10", "starting_structure": "a measured one from the Crystallography Open Database"}, "ground_state": {"method": "r²SCAN+rVV10", "program": "our DFT code", "energy_above_hull_meV_per_atom": 188, "magnetic_order": "none"}, "notes_on_the_results": {"notes": ["The basins leave out 3% of the cell, where the density is under 0.001 electrons per bohr³.", "The remaining notes are on the crystal's structure and ground state.", "The crystal's relaxation moved far from the starting structure."]}, "run_times": {"this_property": ["Our DFT code, r²SCAN+rVV10 single point with Bader charges (63 atoms, 72 k-points): 44 s on 16 vCPUs (Intel Xeon)."]}}